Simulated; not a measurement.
{"formula": "Ag2AuF", "space_group": "P4/mmm", "property": "band gap", "method": {"name": "HSE06, without phonons or spin–orbit coupling, but for the values that name the coupling", "program": "dft", "known_error": "In our tests HSE06 closed several narrow gaps, of up to 0.3 eV, and an optical one of 0.75 eV. A zero can also be false where the real crystal has a lower symmetry."}, "notes": ["The calculation keeps the crystal's symmetry, so it could miss a gap that needs orbitals or charges to order, or atoms to pair."], "structure": {"cell": {"a": 2.893, "c": 7.295}, "sites": [["Ag", "2g", 0, 0, 0.2818], ["Au", "1c", 0.5, 0.5, 0], ["F", "1d", 0.5, 0.5, 0.5]], "relaxed_in": "r²SCAN", "starting_structure": "a calculated one from the Alexandria database"}, "values": {"band_gap_eV": 0.0, "band_gap_with_spin_orbit_eV": 0.0}, "ground_state": {"method": "r²SCAN", "program": "dft", "energy_above_hull_meV_per_atom": 2, "band_gap_eV": 0.0, "band_gap_with_spin_orbit_eV": 0.0, "magnetic_order": "none"}, "notes_on_the_results": {"notes": ["When HSE06 is made self-consistent with spin–orbit coupling, there is still no gap."]}, "run_times": {"this_property": ["HSE06 single point with band energies (4 atoms, 324 k-points, bands at 7 k-points): 13 s on 16 vCPUs (AMD EPYC).", "HSE06 single point (4 atoms, 324 k-points): 8 s on 16 vCPUs (AMD EPYC).", "r²SCAN+SOC single point with band energies (4 atoms, 432 k-points, with a search for the band edges over many further k-points): 15 s on 4 vCPUs (AMD EPYC).", "HSE06+SOC single point with band energies (4 atoms, 324 k-points, bands at 3 k-points): 59 s on 16 vCPUs (AMD EPYC).", "Together these used 22 vCPU-minutes."]}}